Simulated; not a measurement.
{"formula": "Zn4TeSe3", "space_group": "R3m", "property": "vacancy", "of": {"defect": "Te vacancy", "charge": 0}, "method": {"name": "r²SCAN+rVV10 supercell, relaxed in a fixed cell", "program": "dft", "known_error": "In 25 pure metals the vacancy's energy was 0.3 eV from the measured one on average and up to 1.1 eV off, and five vacancies other than O's in compounds with a gap were 0.2 to 1.1 eV too low; no alloy or metallic compound was checked, and of magnetic compounds only two oxides, whose O vacancies were 0.3 and 0.9 eV too high."}, "notes": ["It is in a supercell of 64 atoms that repeats every 10.8 Å.", "In the compound the chemical potential of Te is at most its element's, and wherever it is lower, the vacancy costs less by as much.", "Only the neutral defect was calculated, though in a crystal with a gap a charged one may cost less.", "The values leave out spin–orbit coupling.", "The remaining notes are on the crystal's structure and ground state.", "Without spin–orbit coupling, a narrow gap in r²SCAN+rVV10 of a compound of Sb, Te, Hg or Tl can be too wide as well as too narrow.", "With spin–orbit coupling a gap in r²SCAN+rVV10 is usually too narrow, so it needn't be nearer the real one than the gap without."], "structure": {"cell": {"a": 4.07, "c": 39.843}, "sites": [["Zn", "3a", 0, 0, 0], ["Zn", "3a", 0, 0, 0.2418], ["Zn", "3a", 0, 0, 0.4943], ["Zn", "3a", 0, 0, 0.7469], ["Te", "3a", 0, 0, 0.3077], ["Se", "3a", 0, 0, 0.061], ["Se", "3a", 0, 0, 0.5557], ["Se", "3a", 0, 0, 0.8083]], "relaxed_in": "r²SCAN+rVV10", "starting_structure": "a calculated one from the Alexandria database"}, "values": {"formation_energy_with_its_atom_put_in_its_element_eV": 2.31, "the_same_with_no_atom_moved_eV": 4.05, "element_as": "trigonal Te (space group P3_121)", "change_of_net_moment_muB": 0.0}, "ground_state": {"method": "r²SCAN+rVV10", "program": "dft", "energy_above_hull_meV_per_atom": 23, "magnetic_order": "none"}, "notes_on_the_results": {"notes": ["Relaxing moves the nearest atoms: 4 Zn by between 0.74 Å inwards and 0.51 Å outwards. The distances that shorten by 0.4 Å or more, to under 3.6 Å, are 2 Zn–Zn from 4.07 to 2.71 Å and 1 Zn–Zn from 4.07 to 2.84 Å.", "The crystal's gap in r²SCAN+rVV10 is 1.01 eV, and the vacancy leaves no level deep in it, and no free electrons or holes. Its filled levels lie in the valence band or near it, so any electrons that it frees lie that low, which doesn't rule out a deep donor.", "A learned potential (PET-OMat) gave DFT its first guess, and found no other low minimum by pushing the atoms around this vacancy. From the undistorted crystal, DFT reached the same energy."]}, "run_times": {"this_property": ["The learned potential PET-OMat, relaxations of a supercell with a vacancy (63 atoms, 1 defect position): 39 s on 16 vCPUs (Intel Xeon).", "r²SCAN+rVV10 relaxation in a fixed cell, 3 runs (4 k-points): from 44 s (63 atoms, 4 steps) to 67 s (63 atoms, 10 steps) on 16 vCPUs (AMD EPYC), summing to 2.7 min.", "r²SCAN+rVV10 single point, 6 runs (63 atoms): from 21 s (4 k-points) to 57 s (12 k-points) on 16 vCPUs (AMD EPYC), summing to 4.4 min.", "r²SCAN+rVV10 single point, 2 runs (8 atoms): 10 s (32 k-points) and 20 s (96 k-points) on 4 vCPUs (Intel Xeon 6975P-C).", "Together these used 2.1 vCPU-hours.", "Its runs, timed or not, include those on the perfect crystal, but not any shared ones behind its element's energy."]}}